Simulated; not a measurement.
{"formula": "CoNiPd14", "space_group": "Amm2", "property": "magnetic ground state among collinear orders", "method": {"name": "r²SCAN", "program": "dft", "known_error": "On metals of V to Ni other than oxides and halides in our tests, it told rightly whether a magnet has a net moment or is an antiferromagnet in 82 of 96, made strong magnets' net moments 14% too large on average, and gave moments to 13 of 22 that have no magnetic order. Its competing phases and elements may have used any of our builds. Put on one zero, their energies agreed within 0.13 meV per atom in nine of ten, but about one magnetic run in fifty ended in another state."}, "notes": ["The moments are spins alone, and a site's is that within a sphere whose radius is about 0.4 of its atom's shortest bond.", "A label such as Pd1 counts that element's sites, in the structure's order.", "Moments that are too large can reverse the polarisation's sign, as they do in iron.", "r²SCAN puts the magnetic metals Cr, Fe and Co too low in energy beside many of their compounds, so one that has been made can seem unstable, most of all where that element is among its competing phases.", "In our tests r²SCAN made most magnetic metals' net moments too large, a few by over half. A weak moment can be several times too large, and even a large one may not be real."], "caution": "Some of these results are doubtful; see the notes after them.", "values": {"magnetic_order": "ferromagnetic", "kind_of_order_is_decided_in_this_method": true, "net_moment_μB_per_formula_unit": 8.25, "magnetisation_T": 0.41, "site_moments_μB": {"Co": 2.37, "Ni": 1.22, "Pd1": 0.31, "Pd2": 0.37, "Pd3": 0.35, "Pd4": 0.34, "Pd5": 0.38, "Pd6": 0.41, "Pd7": 0.35}, "spin_polarisation_at_fermi_level_percent": -74, "list_of_orders": [{"order": "parallel spins", "energy_meV_per_magnetic_atom": 0}, {"order": "spins opposed in none of the Co–Ni pairs at 2.75 Å, none at 4.72 Å and half of the Co–Co pairs at 8.97 Å", "energy_meV_per_magnetic_atom": 27}, {"order": "spins opposed in none of the Co–Ni pairs at 2.75 Å, none at 4.72 Å and all of the Co–Co pairs at 8.97 Å", "energy_meV_per_magnetic_atom": 70}, {"order": "spins opposed in all of the Co–Ni pairs at 2.75 Å, none at 4.72 Å and none of the Co–Co pairs at 8.97 Å", "energy_meV_per_magnetic_atom": 94}, {"order": "Co opposed to Ni (spins opposed in all of the Co–Ni pairs at 2.75 Å, all at 4.72 Å and none of the Co–Co pairs at 8.97 Å)", "energy_meV_per_magnetic_atom": 112}]}, "structure": {"cell": {"a": 8.971, "b": 5.495, "c": 9.481}, "sites": [["Co", "2a", 0, 0, 0], ["Ni", "2a", 0, 0, 0.5026], ["Pd", "2b", 0.5, 0, 0.334], ["Pd", "2b", 0.5, 0, 0.8341], ["Pd", "4c", 0.2464, 0, 0.165], ["Pd", "4c", 0.2478, 0, 0.6654], ["Pd", "4d", 0, 0.249, 0.7437], ["Pd", "4e", 0.5, 0.2501, 0.0828], ["Pd", "8f", 0.2388, 0.2493, 0.9182]], "relaxed_in": "r²SCAN", "starting_structure": "a calculated one from the Alexandria database"}, "ground_state": {"method": "r²SCAN", "program": "dft", "energy_above_hull_meV_per_atom": 33}, "notes_on_the_results": {"notes": ["By their coarse meshes of k-points, the list's energies can be several meV off.", "The polarisation is averaged over about 0.1 eV, and is negative since it favours the minority spin.", "This is the lowest state found from 15 collinear starts. The list's distances and energies, per Co or Ni atom, are from rougher runs with fewer k-points, on the structure relaxed from parallel spins. With the two compared states relaxed and with the full k-points, the best other state lies 20 meV per Co or Ni atom higher. The best other state turns over less often than the simplest orders do, as with two layers up and two down, or unevenly, as with one spin in four. Against parallel spins, the lowest of the simplest lies at +59 meV per Co or Ni atom with the full k-points. The list leaves out further states, from +71 up."]}}